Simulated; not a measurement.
{"formula": "Hg4Te2SeS", "space_group": "I-42m", "property": "relaxed structure and formation energy", "method": {"name": "r²SCAN+rVV10", "program": "our DFT code", "known_error": "On compounds with a large volume per atom in our tests, it missed measured formation enthalpies by 0.06 eV per atom and volumes by 1.7% on average. Its competing phases and elements may have used any of our builds. Put on one zero, their energies agreed within 0.13 meV per atom in nine of ten, but about one magnetic run in fifty ended in another state."}, "notes": ["A learned potential took the relaxation's first steps, and DFT finished it. No distortion of lower symmetry was looked for, except any that an order of spins or orbitals brings, so the crystal may be unstable against one.", "The values with spin–orbit coupling rest on a further run, with no atom moved. All the others leave it out. In our tests on six compounds, our DFT code and VASP differed by 0.01 eV per atom on average in the coupling's effect on the formation energy.", "The hull is built from a list of measured and predicted phases of these elements, in the same method. Most of those were relaxed by a learned potential and then loosely by DFT, which in a few left the potential's cell as it was.", "Our list of phases has no other structure of this formula, so none was compared."], "caution": "Some of these results are doubtful; see the notes after them.", "structure": {"cell": {"a": 6.289, "c": 12.491}, "sites": [["Hg", "8i", 0.2425, 0.2425, 0.386], ["Te", "4d", 0, 0.5, 0.25], ["Se", "2a", 0, 0, 0], ["S", "2b", 0, 0, 0.5]], "relaxed_in": "r²SCAN+rVV10", "before_relaxation": {"source": "a calculated one from the Alexandria database", "space_group": "I-42m", "cell": {"a": 6.397, "c": 12.762}, "sites": [["Hg", "8i", 0.2426, 0.2426, 0.3852], ["Te", "4d", 0, 0.5, 0.25], ["Se", "2a", 0, 0, 0], ["S", "2b", 0, 0, 0.5]]}}, "values": {"formation_energy_eV_per_atom": -0.167, "energy_above_hull_meV_per_atom": 37, "cohesive_energy_eV_per_atom": 1.89, "band_gap_eV": 0.0, "states_at_fermi_level_per_eV_per_atom": 0.007, "unenhanced_sommerfeld_coefficient_mJ_per_K2_per_mol_of_atoms": 0.017, "density_g_per_cm3": 7.85, "volume_Å3_per_atom": 30.88, "magnetic_order": "none", "formation_energy_with_spin_orbit_eV_per_atom": -0.182, "band_gap_with_spin_orbit_eV": 0.0, "states_at_fermi_level_with_spin_orbit_per_eV_per_atom": 0.0, "dimensions_of_bonding": 3, "is_polar": false, "nearest_neighbours_Å": {"Hg–S": 2.58, "Hg–Se": 2.7, "Hg–Te": 2.8}, "neighbours": {"Hg": "1 S at 2.58 Å, 1 Se at 2.70 Å and 2 Te at 2.80 Å [HgSSeTe₂ tetrahedron, angles 105 to 115°]", "Te": "4 Hg at 2.80 Å", "Se": "4 Hg at 2.70 Å", "S": "4 Hg at 2.58 Å"}, "lowest_mixture_of_other_formulas": [{"formula": "HgTe", "space_group": "F-43m", "share_of_atoms": 0.5, "formation_energy_eV_per_atom": -0.161, "structure_is_from": "the Materials Project"}, {"formula": "HgS", "space_group": "P3_221", "share_of_atoms": 0.25, "formation_energy_eV_per_atom": -0.242, "structure_is_from": "the Materials Project"}, {"formula": "HgSe", "space_group": "P3_221", "share_of_atoms": 0.25, "formation_energy_eV_per_atom": -0.254, "structure_is_from": "the Materials Project"}], "energy_above_that_mixture_meV_per_atom": 37}, "notes_on_the_results": {"notes": ["The states at the Fermi level are averaged over about 0.1 eV. The mesh of k-points doesn't resolve so few, so they and the Sommerfeld coefficient are only rough.", "Through its 2 Te, 1 Se and 1 S, Hg shares corners with 12 Hg (Hg–S/Se/Te–Hg 105 to 116°).", "The formation energy is relative to solid Hg, trigonal Te, trigonal Se and orthorhombic S₈.", "The HgSe in the mixture lies 24 meV per atom below its usual form, which is in space group F-43m (COD 9000047).", "No lower state came from starting with parallel spins.", "Any gap is under 0.05 eV, as the valence and conduction bands touch or nearly do.", "With spin–orbit coupling it has no gap, as the valence and conduction bands touch. Without it there is none, as they touch.", "Its bands, in r²SCAN+rVV10, touch or overlap only slightly, and that functional can close a real gap."]}, "run_times": {"relaxation_and_ground_state": ["The learned potential PET-MAD, first guess at the structure, which DFT may not use (8 atoms): 13 s on 4 vCPUs (Intel Xeon).", "Our DFT code, r²SCAN+rVV10 single point, 5 runs (8 atoms): from 12 s (147 k-points, light settings) to 26 s (392 k-points) on 4 vCPUs (AMD EPYC), summing to 86 s.", "Our DFT code, r²SCAN+rVV10 relaxation (8 atoms, 147 k-points, 4 steps): 8 s on 16 vCPUs (AMD EPYC).", "Our DFT code, r²SCAN+rVV10 single point with band energies, 2 runs (8 atoms, 200 k-points): 8 s (bands at 100 k-points) and 17 s (bands at 301 k-points) on 16 vCPUs (AMD EPYC).", "Our DFT code, r²SCAN+rVV10 single point with band energies, 2 runs (8 atoms, 200 k-points): 15 s (bands at 3 k-points) and 17 s (bands at 6 k-points) on 4 vCPUs (AMD EPYC).", "Our DFT code, r²SCAN+rVV10 single point with density of states (8 atoms, 75 k-points, 600-point k-mesh for the density of states): 31 s on 4 vCPUs (AMD EPYC).", "Our DFT code, r²SCAN+rVV10+SOC single point with density of states (8 atoms, 75 k-points, 600-point k-mesh for the density of states): 59 s on 16 vCPUs (AMD EPYC).", "Our DFT code, r²SCAN+rVV10+SOC single point with band energies, 2 runs (8 atoms, 75 k-points): 10 s (bands at 9 k-points) and 56 s (with a search for the band edges over many further k-points) on 16 vCPUs (AMD EPYC).", "Together these used 53 vCPU-minutes."]}}